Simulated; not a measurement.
{"formula": "Zn4BeS5", "space_group": "I-4m2", "property": "electric field gradients and quadrupole couplings", "method": {"name": "r²SCAN", "program": "dft", "known_error": "In our tests on 74 crystals, 83 quadrupole couplings of various elements lay typically 10% from the measured ones, and within 25% four times in five, though small ones can be far off."}, "notes": ["The gradients are for atoms at rest. Vzz is the tensor's principal value of largest size. A coupling is the size of eQVzz/h, for the isotope's tabulated quadrupole moment Q (Stone, IAEA, INDC(NDS)-0833, 2021). A site's number counts its element's sites in the structure's order.", "The remaining notes are on the crystal's structure and ground state.", "The gap in r²SCAN is typically 20 to 30% too narrow, by our tests."], "values": {"sites": {"Zn1": {"Vzz_1e21_V_per_m2": -0.91, "asymmetry": 0.01, "Vzz_axis": "along c", "isotope": "67Zn", "quadrupole_coupling_size_MHz": 2.69, "highest_NQR_line_MHz": 0.807}, "Zn2": {"Vzz_1e21_V_per_m2": -0.92, "asymmetry": 0.55, "Vzz_axis": "along c", "isotope": "67Zn", "quadrupole_coupling_size_MHz": 2.73, "highest_NQR_line_MHz": 0.778}, "Be": {"Vzz_1e21_V_per_m2": 0.19, "asymmetry": 0.0, "isotope": "9Be", "quadrupole_coupling_size_MHz": 0.243, "highest_NQR_line_MHz": 0.122}, "S1": {"Vzz_1e21_V_per_m2": 1.04, "asymmetry": 0.0, "isotope": "33S", "quadrupole_coupling_size_MHz": 1.75, "highest_NQR_line_MHz": 0.873}, "S2": {"Vzz_1e21_V_per_m2": 1.03, "asymmetry": 0.24, "isotope": "33S", "quadrupole_coupling_size_MHz": 1.72, "highest_NQR_line_MHz": 0.87}, "S3": {"Vzz_1e21_V_per_m2": 1.08, "asymmetry": 0.06, "isotope": "33S", "quadrupole_coupling_size_MHz": 1.81, "highest_NQR_line_MHz": 0.907}}}, "structure": {"cell": {"a": 3.726, "c": 26.625}, "sites": [["Zn", "4e", 0, 0, 0.1981], ["Zn", "4e", 0, 0, 0.4057], ["Be", "2a", 0, 0, 0], ["S", "2c", 0, 0.5, 0.25], ["S", "4f", 0, 0.5, 0.042], ["S", "4f", 0, 0.5, 0.6462]], "relaxed_in": "r²SCAN", "starting_structure": "a calculated one, made by putting other elements into a structure from the Materials Project or the Crystallography Open Database and relaxing it with the learned potential PET-OMat"}, "ground_state": {"method": "r²SCAN", "program": "dft", "energy_above_hull_meV_per_atom": 22, "magnetic_order": "none"}, "run_times": {"this_property": ["r²SCAN single point with electric field gradients (10 atoms, 200 k-points): 10 s on 4 vCPUs (AMD EPYC)."]}}